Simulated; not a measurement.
{"formula": "Sr2FeO3F", "space_group": "P4/nmm", "property": "pair of antisites", "of": {"defect": "Fe and Sr on each other's sites", "charge": 0}, "method": {"name": "r²SCAN+U (U = 2.5 eV on Fe) supercell, relaxed in a fixed cell", "program": "dft", "known_error": "It wasn't checked against measurement; in our tests larger cells changed it by up to 0.52 eV, and may change it by more where the two atoms aren't neighbours or leave their sites."}, "notes": ["Two nearby atoms of unlike elements, from among Fe and Sr, were exchanged in an antiferromagnetic supercell of 112 atoms that repeats every 10.9 Å, and all atoms were relaxed in the fixed cell.", "Only the neutral defect was calculated, though in a crystal with a gap a charged one may cost less.", "An element's sites are numbered in the order in which the structure lists them.", "The remaining notes are on the crystal's structure and ground state.", "In our tests on oxides, the gap in r²SCAN with a U missed measured ones by 0.5 eV on average, and was about as often too wide as too narrow.", "r²SCAN+U can choose the wrong magnetic order, or give one to a crystal that really has none."], "caution": "Some of these results are doubtful; see the notes after them.", "structure": {"origin_choice": 2, "cell": {"a": 3.865, "c": 13.154}, "sites": [["Sr", "2c", 0.25, 0.25, 0.1045], ["Sr", "2c", 0.25, 0.25, 0.3771], ["Fe", "2c", 0.25, 0.25, 0.7719], ["O", "2c", 0.25, 0.25, 0.9174], ["O", "4f", 0.75, 0.25, 0.2544], ["F", "2c", 0.25, 0.25, 0.5658]], "relaxed_in": "r²SCAN+U (U = 2.5 eV on Fe)", "starting_structure": "a measured one from the Crystallography Open Database"}, "values": {"energy_to_exchange_two_nearby_atoms_eV": 4.29}, "ground_state": {"method": "r²SCAN+U", "program": "dft", "energy_above_hull_meV_per_atom": 3, "magnetic_order": "antiferromagnetic"}, "notes_on_the_results": {"notes": ["The cheapest pair is Fe–Sr2 (3.36 Å), whose exchange takes 4.29 eV.", "The mean distance to the atoms that were nearest to each site goes from 1.95 to 2.32 Å with Sr on Fe's site (5 O) and from 2.51 to 2.19 Å with Fe on Sr2's site (4 O and 1 F, which end at 1.84 to 3.53 Å). Those atoms are each site's nearest before the swap, and needn't be so afterwards. The distances that shorten by 0.4 Å or more, to under 3.6 Å, are 1 Fe–Sr from 3.36 to 2.91 Å, 4 Fe–O from 2.52 to 1.85 Å, 1 Fe–Sr from 3.59 to 3.09 Å, 2 F–Sr from 2.83 to 2.41 Å, 1 Fe–Fe from 3.36 to 2.90 Å and 2 F–F from 3.86 to 3.15 Å. In all, 1 Fe, 2 O and 2 F move by 0.8 to 1.1 Å.", "The exchanged atoms' moments: Fe −2.6 μB, against −3.8 on its own site. Each is counted in a sphere whose size follows the atom's shortest bond, so part of a change can come from that. It has a net moment of 2.00 μB. The crystal's gap in r²SCAN+U is 2.79 eV, and the swap leaves 1.0 empty states in it, about 1.7 eV above the valence band, and 1.0 empty states in it, about 2.4 eV above the valence band. Further empty levels lie down to about 0.3 eV under the conduction band.", "With a U, electrons can settle in several states. Those beside the swap weren't fully searched, and no start moved an electron between atoms, so a lower state may have been missed.", "A learned potential (PET-OMat) gave DFT its first guesses, and found no other low minimum by pushing the atoms around this pair, leaving aside any in which it goes back. Also relaxed: Fe–Sr1 (3.18 Å) from its first guess, 0.32 eV higher; Fe–Sr1 (3.18 Å) from a pushed guess, 0.59 eV higher."]}, "run_times": {"this_property": ["The learned potential PET-OMat, relaxations of a supercell with an antisite pair (112 atoms, 2 defect positions): 1.8 min on 16 vCPUs (AMD EPYC).", "r²SCAN+U relaxation in a fixed cell, 5 runs (112 atoms, 4 k-points, spin-polarised): from 67 s (5 steps) to 3.1 min (12 steps) on 16 vCPUs (AMD EPYC), summing to 12 min.", "r²SCAN+U single point, 6 runs (spin-polarised): from 16 s (28 atoms, 72 k-points) to 3.1 min (112 atoms, 18 k-points) on 16 vCPUs (AMD EPYC), summing to 8.5 min.", "r²SCAN+U single point (28 atoms, 16 k-points, spin-polarised): 18 s on 4 vCPUs (AMD EPYC).", "Together these used 5.8 vCPU-hours.", "Its runs, timed or not, include those on the perfect crystal."]}}